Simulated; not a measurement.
{"film": "amorphous SiO₂ of ordinary density, built by bond switching", "gas": "HF", "bond": "Si–O", "reaction": "Si–O + HF → Si–F + H–O", "method": "Plane-wave PAW DFT in VASP 6.6.1, at Γ, in fixed periodic cells with one molecule and no spin. The learned potential PET-MAD, with D3(BJ), proposed paths from each bond's roomiest sides, chose the bonds that DFT repeats, and chose the optimiser's steps. r²SCAN+rVV10 converged every minimum and saddle on its own forces at 400 eV, and relaxed down both sides of each saddle. Vibrations, and the energies that an outcome or a doubt quotes, are also at those settings. The other energies are single points at those structures, at 600 eV and with harder PAW datasets for most non-metals, in r²SCAN+rVV10, r²SCAN, rev-vdW-DF2 and PBE0-D3(BJ), of which the last three may prefer other structures. The top and the products were also tried as a triplet and with opposed spins, in r²SCAN+rVV10.", "cells": "The film is modelled by 5 periodic cells, with no surface, which were chosen from 12 for a low energy and a wide gap. Each was built from chosen groups, with no dangling bond, by Wooten, Winer and Weaire's bond switching on our own rough springs, at a chosen 2.2 g/cm³, so its chemistry is assumed, and a deposited film has more defects. The learned potential PET-MAD-S 1.6 then relaxed each, with or without a brief anneal, and kept whichever of 50 or more local disturbances lowered it, and r²SCAN+rVV10 relaxed it to zero stress. This record uses 3 of them, with their atoms relaxed again in VASP.", "atoms_in_a_cell": {"Si": 36, "O": 72}, "check_against_measurements": "These reactions missed our check against the literature, which is thin, and covers only H₂O and H₂ at Si–O, Ge–O, Si–Si and Si–N. With zero-point energies, r²SCAN+rVV10's lowest energies of reaction were 0.5 to 1.6 eV under four measured enthalpies, in silica, a sodium silicate and amorphous silicon, with one sign right. That mean error of 1.1 eV, or 530% of their size, misses both our first mark of 35% and the looser 0.3 eV that replaced it. Looking afterwards, we found each measured value between our lowest and typical ones, so these quickly made cells' most strained bonds are probably weaker than those that such measurements see. Only two of three measured orders were right, as H₂ came out harder to free from silicon than from its nitride. Two barriers met their mark of 25% on average, which says little: H₂'s release from silicon was 36% too high, and SiO₂'s typical barrier for H₂O matched a value that a model only extrapolates from the growth of cracks.", "known_errors": "In 14 such reactions of small molecules, all four functionals put the top too low against CCSD(T), by 0.16 to 0.23 eV on average (12 to 18%). So their agreement doesn't bound the error, and a rate may be 10³ to 10⁴ times too high at 25 °C, though tunnelling would raise the true one. Their energies of reaction were 0.03 to 0.05 eV off (4 to 8%). At 26 bonds in films, none of them a sulphide or selenide, our second DFT code agreed in r²SCAN+rVV10 to about 0.01 eV (1 to 2%). So did a 2×2×2 mesh, but for In₂O₃ and silicon's Si–Si, where it was 0.05 to 0.08 eV higher (3 to 13%). The search can miss the molecule's lowest pose near a bond, which leaves a barrier too low. The rest is by the learned potential. In a cell twice as wide, tops moved by 0.05 eV on average (3%) and products by 0.08 eV (13%), mostly down. The choice of random bonds leaves a typical value unsure by about 0.2 eV (11% of a top, and 27% of an energy of reaction), and a lowest value depends on these cells' few most strained bonds. In eight cases of silicon's compounds with no metal, a search with twice the effort moved no lowest or median top or energy of reaction by over 0.07 eV (7% of their mean size).", "definitions": "The molecule H–Y splits across one of the film's bonds M–X, to give M–Y and X–H. Here M is Si, X is O, and Y is the molecule's F. Energies over the free gas include the strain of making room in a cell of fixed volume, which a surface would spare, and which can outweigh the bonds' own energies in a dense film or for a large molecule. The molecule reacts alone, inside the film. A second molecule, a surface, a charge or a radical can lower the barrier greatly. Other reactions, as where H goes to an atom that isn't bonded to M, weren't searched, and may be easier or end lower. These products too may lie lower once they have moved further apart. The top is the path's highest saddle, and the barrier counts from the lowest minimum found before it, which is usually the intact molecule near the bond or bound to M. Its way through the film to that minimum isn't included, and may be the slower step. The potential also proposed other forms of the molecule and of the products near the path's two ends, and the ways between those and the path weren't followed. The energy of reaction is that of the products' lowest form found. Where the film relaxed lower once the gas was taken away, energies count from that. Rates are for one bond, by harmonic transition-state theory, with no tunnelling or back reaction. Only the molecule, M, X and X's own H vibrate, none more softly than 60 cm⁻¹. A prefactor goes with the barrier as given, and so holds the zero-point term. The rate at 1 bar is the rate once there times the chance that a molecule is there, in equilibrium with an ideal gas, and free energies have each gas at 1 bar. The film needn't last at these temperatures.", "search": "The cells have 432 such bonds. The potential searched 24 at random, and 24 more whose tops or products were their cell's lowest in a quicker look at the rest. At the random ones it found a saddle at 24. Those counts aren't DFT's.", "summary_eV": {"the lowest top over the free gas": {"r²SCAN+rVV10": 0.11, "r²SCAN": 0.26, "rev-vdW-DF2": 0.19, "PBE0-D3(BJ)": 0.27, "note": "M and X stay bonded."}, "the barrier at the bond with the lowest top": {"r²SCAN+rVV10": 0.62, "r²SCAN": 0.62, "rev-vdW-DF2": 0.57, "PBE0-D3(BJ)": 0.65, "note": "M and X stay bonded."}, "the lowest energy of reaction": {"r²SCAN+rVV10": -1.28, "r²SCAN": -1.15, "rev-vdW-DF2": -1.01, "PBE0-D3(BJ)": -1.15}, "a typical top over the free gas": {"r²SCAN+rVV10": 1.12, "r²SCAN": 1.28, "rev-vdW-DF2": 1.14, "PBE0-D3(BJ)": 1.29, "note": "It's over 3 bonds."}, "a typical barrier": {"r²SCAN+rVV10": 1.53, "r²SCAN": 1.54, "rev-vdW-DF2": 1.44, "PBE0-D3(BJ)": 1.57, "note": "It's over 3 bonds."}, "a typical energy of reaction": {"r²SCAN+rVV10": 0.02, "r²SCAN": 0.19, "rev-vdW-DF2": 0.13, "PBE0-D3(BJ)": 0.22, "note": "It's over 3 bonds."}}, "methods_agree_on": {"the sign of the lowest energy of reaction": true, "the sign of a typical energy of reaction": true, "the order of the bonds' tops": true, "the order of their energies of reaction": true}, "bonds": [{"cell": 2, "atoms_M_and_X": [14, 57], "chosen_for": "being typical", "outcome": "The path has one saddle. The barrier counts from another minimum of the molecule's, which lies 0.03 eV under the path's start.", "over_the_free_gas_and_the_bare_film_eV": {"before the top": {"r²SCAN+rVV10": -0.52, "r²SCAN": -0.36, "rev-vdW-DF2": -0.39, "PBE0-D3(BJ)": -0.39}, "top": {"r²SCAN+rVV10": 1.01, "r²SCAN": 1.18, "rev-vdW-DF2": 1.02, "PBE0-D3(BJ)": 1.18}, "products": {"r²SCAN+rVV10": -0.15, "r²SCAN": 0.02, "rev-vdW-DF2": -0.02, "PBE0-D3(BJ)": 0.01}}, "barrier_eV": {"r²SCAN+rVV10": 1.53, "r²SCAN": 1.55, "rev-vdW-DF2": 1.41, "PBE0-D3(BJ)": 1.57}, "r²SCAN+rVV10": {"zero-point_energies_to_add_eV": {"before the top": 0.07, "top": 0.0, "products": 0.11}, "top's_imaginary_wavenumber_with_the_rest_of_the_film_held_per_cm": 421, "bare_film": {"M's_neighbours_Å": "O 1.62, O 1.63, O 1.63, O 1.63", "X's_neighbours_Å": "Si 1.63, Si 1.63", "angles_at_X_from_M_degrees": [130], "distances_Å": {"M–X": 1.63}, "Bader_charges": {"M": 3.27, "X": -1.63}, "gap_at_Γ_eV": {"r²SCAN+rVV10": 6.28, "PBE0-D3(BJ)": 8.31}}, "before the top": {"distances_Å": {"M–X": 1.63, "M–Y": 3.34, "Y–H": 0.95, "X–H": 4.19}, "Bader_charges": {"M": 3.27, "X": -1.63, "Y": -0.8, "H": 0.76}, "Y's_neighbours_Å": "H 0.95", "gap_at_Γ_eV": {"r²SCAN+rVV10": 6.26, "PBE0-D3(BJ)": 8.29}}, "top": {"distances_Å": {"M–X": 1.81, "M–Y": 1.98, "Y–H": 1.09, "X–H": 1.29}, "Bader_charges": {"M": 3.27, "X": -1.56, "Y": -0.79, "H": 0.7}, "gap_at_Γ_eV": {"r²SCAN+rVV10": 6.2, "PBE0-D3(BJ)": 8.24}}, "products": {"distances_Å": {"M–X": 2.58, "M–Y": 1.59, "Y–H": 3.31, "X–H": 0.98}, "Bader_charges": {"M": 3.28, "X": -1.49, "Y": -0.85, "H": 0.67}, "Y's_neighbours_Å": "Si 1.59", "gap_at_Γ_eV": {"r²SCAN+rVV10": 6.23, "PBE0-D3(BJ)": 8.26}}, "atoms_about_M_at_the_top_Å": "Si(M) 0.00 0.00 0.00; O -0.80 -0.43 -1.35; O 0.76 1.33 -0.59; O -0.83 0.64 1.28; O(X) 0.02 -1.66 0.74; F(Y) 1.80 -0.79 -0.17; H(H) 1.25 -1.55 0.38; Si -0.62 -3.03 0.07; O 2.05 0.23 2.38; O -2.12 -2.72 -0.42; O 0.43 -3.37 -1.10; O -0.62 -4.28 1.09", "rates": {"25 °C": {"log10_prefactor_per_s": 13.3, "log10_rate_once_there_per_s": -12.6, "log10_rate_at_1_bar_per_s": -12.6, "its_range_over_the_methods": [-14.3, -11.5], "free_energy_of_reaction_eV": 0.38}, "400 °C": {"log10_prefactor_per_s": 12.5, "log10_rate_once_there_per_s": 1.0, "log10_rate_at_1_bar_per_s": -2.1, "its_range_over_the_methods": [-3.4, -2.1], "free_energy_of_reaction_eV": 0.95}, "900 °C": {"log10_prefactor_per_s": 12.2, "log10_rate_once_there_per_s": 5.7, "log10_rate_at_1_bar_per_s": 1.2, "its_range_over_the_methods": [0.5, 1.2], "free_energy_of_reaction_eV": 1.69}}}}, {"cell": 2, "atoms_M_and_X": [20, 54], "chosen_for": "low products", "outcome": "The path has one saddle. The barrier counts from another minimum of the molecule's, which lies 0.07 eV under the path's start.", "over_the_free_gas_and_the_bare_film_eV": {"before the top": {"r²SCAN+rVV10": -0.37, "r²SCAN": -0.26, "rev-vdW-DF2": -0.33, "PBE0-D3(BJ)": -0.32}, "top": {"r²SCAN+rVV10": 0.55, "r²SCAN": 0.7, "rev-vdW-DF2": 0.66, "PBE0-D3(BJ)": 0.71}, "products": {"r²SCAN+rVV10": -1.28, "r²SCAN": -1.15, "rev-vdW-DF2": -1.01, "PBE0-D3(BJ)": -1.15}}, "barrier_eV": {"r²SCAN+rVV10": 0.93, "r²SCAN": 0.96, "rev-vdW-DF2": 0.99, "PBE0-D3(BJ)": 1.03}, "r²SCAN+rVV10": {"zero-point_energies_to_add_eV": {"before the top": 0.06, "top": -0.01, "products": 0.11}, "top's_imaginary_wavenumber_with_the_rest_of_the_film_held_per_cm": 536, "bare_film": {"M's_neighbours_Å": "O 1.60, O 1.61, O 1.62, O 1.64", "X's_neighbours_Å": "Si 1.63, Si 1.64", "angles_at_X_from_M_degrees": [143], "distances_Å": {"M–X": 1.64}, "Bader_charges": {"M": 3.26, "X": -1.63}, "gap_at_Γ_eV": {"r²SCAN+rVV10": 6.28, "PBE0-D3(BJ)": 8.31}}, "before the top": {"distances_Å": {"M–X": 1.64, "M–Y": 4.18, "Y–H": 0.94, "X–H": 4.3}, "Bader_charges": {"M": 3.26, "X": -1.63, "Y": -0.78, "H": 0.75}, "Y's_neighbours_Å": "H 0.94", "gap_at_Γ_eV": {"r²SCAN+rVV10": 6.27, "PBE0-D3(BJ)": 8.31}}, "top": {"distances_Å": {"M–X": 1.82, "M–Y": 1.95, "Y–H": 1.2, "X–H": 1.18}, "Bader_charges": {"M": 3.26, "X": -1.56, "Y": -0.79, "H": 0.69}, "gap_at_Γ_eV": {"r²SCAN+rVV10": 6.19, "PBE0-D3(BJ)": 8.24}}, "products": {"distances_Å": {"M–X": 3.42, "M–Y": 1.61, "Y–H": 1.8, "X–H": 0.97}, "Bader_charges": {"M": 3.26, "X": -1.49, "Y": -0.85, "H": 0.69}, "Y's_neighbours_Å": "Si 1.61", "gap_at_Γ_eV": {"r²SCAN+rVV10": 6.24, "PBE0-D3(BJ)": 8.29}}, "atoms_about_M_at_the_top_Å": "Si(M) 0.00 0.00 0.00; O -0.14 -1.06 1.21; O 1.45 0.74 0.10; O 0.17 -1.03 -1.25; O(X) -1.48 0.71 -0.77; F(Y) -0.79 1.33 1.19; H(H) -1.51 1.34 0.23; Si -1.54 -1.79 1.53; Si 1.65 2.29 0.55; O 0.45 3.00 -0.25; O -2.58 -0.62 1.89; Si -2.74 0.38 -1.83; O 1.68 2.47 2.16; O -2.76 -1.14 -2.31; O -4.07 0.71 -1.01; O -2.64 1.25 -3.16", "rates": {"25 °C": {"log10_prefactor_per_s": 12.8, "log10_rate_once_there_per_s": -2.9, "log10_rate_at_1_bar_per_s": -3.7, "its_range_over_the_methods": [-6.2, -3.7], "free_energy_of_reaction_eV": -0.76}, "400 °C": {"log10_prefactor_per_s": 11.9, "log10_rate_once_there_per_s": 4.9, "log10_rate_at_1_bar_per_s": 1.2, "its_range_over_the_methods": [0.1, 1.2], "free_energy_of_reaction_eV": -0.19}, "900 °C": {"log10_prefactor_per_s": 11.6, "log10_rate_once_there_per_s": 7.6, "log10_rate_at_1_bar_per_s": 3.0, "its_range_over_the_methods": [2.4, 3.0], "free_energy_of_reaction_eV": 0.53}}}}, {"cell": 2, "atoms_M_and_X": [27, 59], "chosen_for": "a low top", "outcome": "The path has one saddle. M and X stay bonded in the products.", "over_the_free_gas_and_the_bare_film_eV": {"before the top": {"r²SCAN+rVV10": -0.52, "r²SCAN": -0.36, "rev-vdW-DF2": -0.39, "PBE0-D3(BJ)": -0.38}, "top": {"r²SCAN+rVV10": 0.11, "r²SCAN": 0.26, "rev-vdW-DF2": 0.19, "PBE0-D3(BJ)": 0.27}, "products": {"r²SCAN+rVV10": -0.6, "r²SCAN": -0.43, "rev-vdW-DF2": -0.51, "PBE0-D3(BJ)": -0.44}}, "barrier_eV": {"r²SCAN+rVV10": 0.62, "r²SCAN": 0.62, "rev-vdW-DF2": 0.57, "PBE0-D3(BJ)": 0.65}, "r²SCAN+rVV10": {"zero-point_energies_to_add_eV": {"before the top": 0.07, "top": -0.02, "products": 0.12}, "top's_imaginary_wavenumber_with_the_rest_of_the_film_held_per_cm": 739, "bare_film": {"M's_neighbours_Å": "O 1.61, O 1.62, O 1.62, O 1.64", "X's_neighbours_Å": "Si 1.62, Si 1.64", "angles_at_X_from_M_degrees": [122], "distances_Å": {"M–X": 1.62}, "Bader_charges": {"M": 3.26, "X": -1.61}, "gap_at_Γ_eV": {"r²SCAN+rVV10": 6.28, "PBE0-D3(BJ)": 8.31}}, "before the top": {"distances_Å": {"M–X": 1.63, "M–Y": 2.94, "Y–H": 0.95, "X–H": 2.19}, "Bader_charges": {"M": 3.26, "X": -1.62, "Y": -0.78, "H": 0.75}, "Y's_neighbours_Å": "H 0.95", "gap_at_Γ_eV": {"r²SCAN+rVV10": 6.26, "PBE0-D3(BJ)": 8.29}}, "top": {"distances_Å": {"M–X": 1.74, "M–Y": 1.92, "Y–H": 1.19, "X–H": 1.2}, "Bader_charges": {"M": 3.27, "X": -1.56, "Y": -0.79, "H": 0.7}, "gap_at_Γ_eV": {"r²SCAN+rVV10": 6.19, "PBE0-D3(BJ)": 8.23}}, "products": {"distances_Å": {"M–X": 1.83, "M–Y": 1.65, "Y–H": 2.15, "X–H": 0.99}, "Bader_charges": {"M": 3.28, "X": -1.53, "Y": -0.86, "H": 0.71}, "Y's_neighbours_Å": "Si 1.65", "gap_at_Γ_eV": {"r²SCAN+rVV10": 6.02, "PBE0-D3(BJ)": 8.07}}, "atoms_about_M_at_the_top_Å": "Si(M) 0.00 0.00 0.00; O -0.08 0.03 1.63; O 0.21 1.47 -0.71; O -1.60 -0.31 -0.34; O(X) 0.41 -1.43 -0.90; F(Y) 1.91 -0.22 0.01; H(H) 1.54 -1.13 -0.67; Si -2.82 0.71 -0.25; Si -0.79 2.74 -0.86; Si -0.55 -2.23 -1.99; O -1.33 -1.15 -2.92; O 2.16 0.81 2.60; O -1.48 -3.29 -1.22; O 3.06 -2.09 -2.05; O 0.48 -3.00 -2.98", "rates": {"25 °C": {"log10_prefactor_per_s": 13.5, "log10_rate_once_there_per_s": 3.0, "log10_rate_at_1_bar_per_s": 3.0, "its_range_over_the_methods": [1.4, 3.0], "free_energy_of_reaction_eV": -0.06}, "400 °C": {"log10_prefactor_per_s": 12.6, "log10_rate_once_there_per_s": 8.0, "log10_rate_at_1_bar_per_s": 4.8, "its_range_over_the_methods": [3.6, 4.8], "free_energy_of_reaction_eV": 0.54}, "900 °C": {"log10_prefactor_per_s": 12.4, "log10_rate_once_there_per_s": 9.7, "log10_rate_at_1_bar_per_s": 5.2, "its_range_over_the_methods": [4.5, 5.2], "free_energy_of_reaction_eV": 1.3}}}}, {"cell": 2, "atoms_M_and_X": [27, 89], "chosen_for": "a low top", "outcome": "The path has 2 saddles. The barrier counts from another minimum of the molecule's, which lies 0.11 eV under the path's start.", "over_the_free_gas_and_the_bare_film_eV": {"before the top": {"r²SCAN+rVV10": -0.6, "r²SCAN": -0.45, "rev-vdW-DF2": -0.5, "PBE0-D3(BJ)": -0.49}, "top": {"r²SCAN+rVV10": 0.31, "r²SCAN": 0.46, "rev-vdW-DF2": 0.38, "PBE0-D3(BJ)": 0.46}, "products": {"r²SCAN+rVV10": -0.36, "r²SCAN": -0.21, "rev-vdW-DF2": -0.2, "PBE0-D3(BJ)": -0.23}}, "barrier_eV": {"r²SCAN+rVV10": 0.91, "r²SCAN": 0.91, "rev-vdW-DF2": 0.89, "PBE0-D3(BJ)": 0.94}, "r²SCAN+rVV10": {"zero-point_energies_to_add_eV": {"before the top": 0.07, "top": -0.01, "products": 0.1}, "top's_imaginary_wavenumber_with_the_rest_of_the_film_held_per_cm": 546, "each_step's_start,_saddle_and_end_over_the_path's_start,_at_the_search's_settings,_eV": [[0.0, 0.73, 0.35], [0.35, 0.44, 0.11]], "bare_film": {"M's_neighbours_Å": "O 1.61, O 1.62, O 1.62, O 1.64", "X's_neighbours_Å": "Si 1.64, Si 1.64", "angles_at_X_from_M_degrees": [129], "distances_Å": {"M–X": 1.64}, "Bader_charges": {"M": 3.26, "X": -1.63}, "gap_at_Γ_eV": {"r²SCAN+rVV10": 6.28, "PBE0-D3(BJ)": 8.31}}, "before the top": {"distances_Å": {"M–X": 1.64, "M–Y": 4.37, "Y–H": 0.95, "X–H": 3.46}, "Bader_charges": {"M": 3.26, "X": -1.63, "Y": -0.79, "H": 0.75}, "Y's_neighbours_Å": "H 0.95", "gap_at_Γ_eV": {"r²SCAN+rVV10": 6.28, "PBE0-D3(BJ)": 8.31}}, "top": {"distances_Å": {"M–X": 1.78, "M–Y": 1.93, "Y–H": 1.19, "X–H": 1.17}, "Bader_charges": {"M": 3.27, "X": -1.57, "Y": -0.79, "H": 0.69}, "gap_at_Γ_eV": {"r²SCAN+rVV10": 6.2, "PBE0-D3(BJ)": 8.24}}, "products": {"distances_Å": {"M–X": 3.44, "M–Y": 1.6, "Y–H": 1.96, "X–H": 0.96}, "Bader_charges": {"M": 3.27, "X": -1.47, "Y": -0.85, "H": 0.67}, "Y's_neighbours_Å": "Si 1.60", "gap_at_Γ_eV": {"r²SCAN+rVV10": 6.28, "PBE0-D3(BJ)": 8.31}}, "atoms_about_M_at_the_top_Å": "Si(M) 0.00 0.00 0.00; O -0.03 0.11 1.62; O 0.43 -1.34 -0.83; O -1.62 -0.17 -0.30; O(X) 0.14 1.59 -0.79; F(Y) 1.86 0.51 -0.08; H(H) 1.28 1.42 -0.58; Si -0.50 -2.10 -1.92; Si -2.85 0.82 -0.19; Si -0.87 2.91 -0.86; O -2.34 2.33 -0.56; O 2.19 0.89 2.65; O -0.33 4.02 0.17; O -0.86 3.60 -2.31", "rates": {"25 °C": {"log10_prefactor_per_s": 13.3, "log10_rate_once_there_per_s": -2.0, "log10_rate_at_1_bar_per_s": -2.0, "its_range_over_the_methods": [-2.7, -1.8], "free_energy_of_reaction_eV": 0.15}, "400 °C": {"log10_prefactor_per_s": 12.5, "log10_rate_once_there_per_s": 5.7, "log10_rate_at_1_bar_per_s": 3.2, "its_range_over_the_methods": [2.1, 3.2], "free_energy_of_reaction_eV": 0.69}, "900 °C": {"log10_prefactor_per_s": 12.2, "log10_rate_once_there_per_s": 8.3, "log10_rate_at_1_bar_per_s": 4.2, "its_range_over_the_methods": [3.6, 4.2], "free_energy_of_reaction_eV": 1.39}}}}, {"cell": 2, "atoms_M_and_X": [30, 107], "chosen_for": "being typical", "outcome": "The path has one saddle.", "over_the_free_gas_and_the_bare_film_eV": {"before the top": {"r²SCAN+rVV10": -0.38, "r²SCAN": -0.21, "rev-vdW-DF2": -0.25, "PBE0-D3(BJ)": -0.22}, "top": {"r²SCAN+rVV10": 1.19, "r²SCAN": 1.36, "rev-vdW-DF2": 1.23, "PBE0-D3(BJ)": 1.37}, "products": {"r²SCAN+rVV10": 0.09, "r²SCAN": 0.26, "rev-vdW-DF2": 0.14, "PBE0-D3(BJ)": 0.31}}, "barrier_eV": {"r²SCAN+rVV10": 1.58, "r²SCAN": 1.57, "rev-vdW-DF2": 1.48, "PBE0-D3(BJ)": 1.6}, "r²SCAN+rVV10": {"zero-point_energies_to_add_eV": {"before the top": 0.07, "top": 0.01, "products": 0.11}, "top's_imaginary_wavenumber_with_the_rest_of_the_film_held_per_cm": 314, "bare_film": {"M's_neighbours_Å": "O 1.60, O 1.61, O 1.61, O 1.62", "X's_neighbours_Å": "Si 1.62, Si 1.62", "angles_at_X_from_M_degrees": [157], "distances_Å": {"M–X": 1.62}, "Bader_charges": {"M": 3.27, "X": -1.65}, "gap_at_Γ_eV": {"r²SCAN+rVV10": 6.28, "PBE0-D3(BJ)": 8.31}}, "before the top": {"distances_Å": {"M–X": 1.62, "M–Y": 3.54, "Y–H": 0.95, "X–H": 3.28}, "Bader_charges": {"M": 3.27, "X": -1.65, "Y": -0.79, "H": 0.75}, "Y's_neighbours_Å": "H 0.95", "gap_at_Γ_eV": {"r²SCAN+rVV10": 6.23, "PBE0-D3(BJ)": 8.26}}, "top": {"distances_Å": {"M–X": 1.79, "M–Y": 1.9, "Y–H": 1.3, "X–H": 1.1}, "Bader_charges": {"M": 3.28, "X": -1.57, "Y": -0.81, "H": 0.69}, "gap_at_Γ_eV": {"r²SCAN+rVV10": 6.08, "PBE0-D3(BJ)": 8.12}}, "products": {"distances_Å": {"M–X": 2.96, "M–Y": 1.59, "Y–H": 3.32, "X–H": 0.97}, "Bader_charges": {"M": 3.29, "X": -1.46, "Y": -0.86, "H": 0.65}, "Y's_neighbours_Å": "Si 1.59", "gap_at_Γ_eV": {"r²SCAN+rVV10": 6.2, "PBE0-D3(BJ)": 8.24}}, "atoms_about_M_at_the_top_Å": "Si(M) 0.00 0.00 0.00; O -0.87 -1.31 -0.35; O 1.35 0.18 -0.88; O 0.61 -0.45 1.45; O(X) -0.66 1.53 0.67; F(Y) -0.94 0.89 -1.39; H(H) -1.03 1.68 -0.35; Si 2.24 1.50 -1.01; Si -1.15 -2.25 -1.61; O 1.28 2.78 -1.28; Si -1.32 2.29 2.01; O -3.47 1.56 0.01; O -2.15 1.24 2.88; O -0.18 2.96 2.87; O -2.31 3.39 1.40; O -2.36 3.56 -1.26; Si -3.19 3.15 0.06", "rates": {"25 °C": {"log10_prefactor_per_s": 12.9, "log10_rate_once_there_per_s": -13.7, "log10_rate_at_1_bar_per_s": -14.9, "its_range_over_the_methods": [-17.8, -14.9], "free_energy_of_reaction_eV": 0.61}, "400 °C": {"log10_prefactor_per_s": 12.3, "log10_rate_once_there_per_s": 0.5, "log10_rate_at_1_bar_per_s": -3.8, "its_range_over_the_methods": [-5.1, -3.8], "free_energy_of_reaction_eV": 1.18}, "900 °C": {"log10_prefactor_per_s": 12.0, "log10_rate_once_there_per_s": 5.3, "log10_rate_at_1_bar_per_s": 0.1, "its_range_over_the_methods": [-0.6, 0.1], "free_energy_of_reaction_eV": 1.9}}}}, {"cell": 3, "atoms_M_and_X": [5, 38], "chosen_for": "being typical", "outcome": "The path has 2 saddles.", "over_the_free_gas_and_the_bare_film_eV": {"before the top": {"r²SCAN+rVV10": -0.35, "r²SCAN": -0.2, "rev-vdW-DF2": -0.25, "PBE0-D3(BJ)": -0.22}, "top": {"r²SCAN+rVV10": 1.14, "r²SCAN": 1.31, "rev-vdW-DF2": 1.17, "PBE0-D3(BJ)": 1.31}, "products": {"r²SCAN+rVV10": 0.12, "r²SCAN": 0.3, "rev-vdW-DF2": 0.26, "PBE0-D3(BJ)": 0.33}}, "barrier_eV": {"r²SCAN+rVV10": 1.49, "r²SCAN": 1.51, "rev-vdW-DF2": 1.42, "PBE0-D3(BJ)": 1.53}, "r²SCAN+rVV10": {"zero-point_energies_to_add_eV": {"before the top": 0.07, "top": 0.02, "products": 0.1}, "top's_imaginary_wavenumber_with_the_rest_of_the_film_held_per_cm": 134, "each_step's_start,_saddle_and_end_over_the_path's_start,_at_the_search's_settings,_eV": [[0.0, 1.46, 1.41], [1.41, 1.43, 0.52]], "bare_film": {"M's_neighbours_Å": "O 1.61, O 1.62, O 1.62, O 1.63", "X's_neighbours_Å": "Si 1.60, Si 1.61", "angles_at_X_from_M_degrees": [141], "distances_Å": {"M–X": 1.61}, "Bader_charges": {"M": 3.26, "X": -1.63}, "gap_at_Γ_eV": {"r²SCAN+rVV10": 6.28, "PBE0-D3(BJ)": 8.31}}, "before the top": {"distances_Å": {"M–X": 1.6, "M–Y": 3.14, "Y–H": 0.94, "X–H": 3.04}, "Bader_charges": {"M": 3.27, "X": -1.63, "Y": -0.79, "H": 0.76}, "Y's_neighbours_Å": "H 0.94", "gap_at_Γ_eV": {"r²SCAN+rVV10": 6.24, "PBE0-D3(BJ)": 8.28}}, "top": {"distances_Å": {"M–X": 1.77, "M–Y": 1.86, "Y–H": 1.37, "X–H": 1.06}, "Bader_charges": {"M": 3.27, "X": -1.56, "Y": -0.82, "H": 0.7}, "gap_at_Γ_eV": {"r²SCAN+rVV10": 5.93, "PBE0-D3(BJ)": 7.98}}, "products": {"distances_Å": {"M–X": 3.34, "M–Y": 1.59, "Y–H": 2.11, "X–H": 0.96}, "Bader_charges": {"M": 3.27, "X": -1.46, "Y": -0.86, "H": 0.67}, "Y's_neighbours_Å": "Si 1.59", "gap_at_Γ_eV": {"r²SCAN+rVV10": 6.1, "PBE0-D3(BJ)": 8.13}}, "atoms_about_M_at_the_top_Å": "Si(M) 0.00 0.00 0.00; O 1.49 -0.30 0.58; O -0.66 -0.90 -1.20; O -0.91 -0.65 1.26; O(X) -0.39 1.69 0.36; F(Y) 0.75 1.03 -1.35; H(H) 0.17 1.95 -0.51; Si 2.47 -1.45 0.03; Si -0.90 2.76 1.52; O -1.58 1.89 2.69; O 0.34 3.64 2.02; O -2.02 3.67 0.76; O -0.50 3.06 -3.08", "rates": {"25 °C": {"log10_prefactor_per_s": 12.8, "log10_rate_once_there_per_s": -12.4, "log10_rate_at_1_bar_per_s": -14.1, "its_range_over_the_methods": [-17.0, -14.1], "free_energy_of_reaction_eV": 0.63}, "400 °C": {"log10_prefactor_per_s": 12.2, "log10_rate_once_there_per_s": 1.1, "log10_rate_at_1_bar_per_s": -3.4, "its_range_over_the_methods": [-4.7, -3.4], "free_energy_of_reaction_eV": 1.19}, "900 °C": {"log10_prefactor_per_s": 12.0, "log10_rate_once_there_per_s": 5.6, "log10_rate_at_1_bar_per_s": 0.4, "its_range_over_the_methods": [-0.3, 0.4], "free_energy_of_reaction_eV": 1.89}}}}], "run_times": ["r²SCAN+rVV10 relaxation of the film alone, in VASP, 3 runs (108 atoms): 286 to 429 s each on 16 vCPUs (AMD EPYC, Intel Xeon).", "a search for the reaction's paths with the learned potential PET-MAD and D3(BJ), 3 runs (110 atoms): 2,348 to 4,086 s each on 8 vCPUs (AMD EPYC, Intel Xeon).", "r²SCAN+rVV10 search for the saddle and its two sides, in VASP, with the learned potential PET-MAD choosing the steps, 6 runs (110 atoms): 1,137 to 4,097 s each on 16 vCPUs (AMD EPYC, Intel Xeon).", "r²SCAN+rVV10 relaxation of the products, in VASP, with the learned potential PET-MAD choosing the steps, 6 runs (110 atoms): 159 to 262 s each on 16 vCPUs (AMD EPYC, Intel Xeon).", "single points in r²SCAN+rVV10, then rev-vdW-DF2, then r²SCAN, then PBE0-D3(BJ), in VASP, 21 runs (2 to 110 atoms): 238 to 1,980 s each on 16 vCPUs (AMD EPYC, Intel Xeon).", "r²SCAN+rVV10 vibrations of the reacting atoms, by finite differences, in VASP, 24 runs (108 to 110 atoms): 636 to 1,603 s each on 16 vCPUs (AMD EPYC, Intel Xeon).", "r²SCAN+rVV10 single points with no spin, opposed spins and as a triplet, in VASP, 12 runs (110 atoms): 471 to 2,231 s each on 16 vCPUs (AMD EPYC, Intel Xeon).", "r²SCAN+rVV10 relaxation of the film once the gas is taken out, in VASP, with the learned potential PET-MAD choosing the steps, 6 runs (108 atoms): 227 to 357 s each on 16 vCPUs (AMD EPYC).", "r²SCAN+rVV10 relaxation and vibrations of the free gas, in VASP (2 atoms): 341 s on 16 vCPUs (Intel Xeon)."]}